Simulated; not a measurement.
{"formula": "NaBaYCl6", "space_group": "P-31c", "property": "effective masses", "method": {"name": "r²SCAN+rVV10 without spin–orbit coupling or phonons, as the bare bands' conductivity masses, averaged over each edge's carriers at 300 K", "program": "The DFT code and BoltzTraP2 26.3.1"}, "notes": ["A carrier's mass is the harmonic mean over directions.", "The distance to the next band is the least at one k-point, among the states within 0.1 eV of the edge.", "Coordinates of k are in the reciprocal axes of the conventional cell.", "The remaining notes are on the crystal's structure and ground state.", "The gap of a halide in r²SCAN+rVV10 is typically 25 to 35% too narrow, by our tests."], "caution": "Some of these results are doubtful; see the notes after them.", "values": {"electron_mass_mₑ": 3.9, "electron_masses_by_direction_mₑ": {"in the ab plane": 3.4, "along c": 5.6}, "electron_density_of_states_mass_mₑ": 6.8, "effective_density_of_conduction_states_at_300_K_per_cm3": 4.5e+20, "conduction_bottom_at": "M", "distance_to_the_next_conduction_band_eV": 0.0, "hole_mass_mₑ": 7.7, "hole_masses_by_direction_mₑ": {"in the ab plane": 15, "along c": 3.9}, "hole_density_of_states_mass_mₑ": 14, "effective_density_of_valence_states_at_300_K_per_cm3": 1.3e+21, "valence_top_at": "near k = (0.22, 0.11, 0)", "distance_to_the_next_valence_band_eV": 0.0}, "structure": {"cell": {"a": 6.975, "c": 13}, "sites": [["Na", "2c", "1/3", "2/3", 0.25], ["Ba", "2b", 0, 0, 0], ["Y", "2d", "2/3", "1/3", 0.25], ["Cl", "12i", 0.0125, 0.3687, 0.6336]], "relaxed_in": "r²SCAN+rVV10", "starting_structure": "a calculated one from the Alexandria database"}, "ground_state": {"method": "r²SCAN+rVV10", "program": "dft", "energy_above_hull_meV_per_atom": 49, "magnetic_order": "none"}, "notes_on_the_results": {"on_the_method": {"known_error": "We have no test on bands as narrow as its electrons' and holes', whose masses depend strongly on the functional, and whose real carriers often hop as small polarons."}}, "run_times": {"this_property": ["r²SCAN+rVV10 single point with band energies, 5 runs (18 atoms, 32 k-points): from 9 s (bands at 24 k-points) to 66 s (bands at 320 k-points) on 16 vCPUs, summing to 2.5 min.", "r²SCAN+rVV10 single point with band energies (18 atoms, 32 k-points, bands at 1 k-point): 16 s on 4 vCPUs (Intel Xeon).", "BoltzTraP2, band interpolation and Boltzmann transport (18 atoms, 19 bands, 182 irreducible k-points): 8 s on 4 vCPUs (AMD EPYC).", "Together these used 42 vCPU-minutes."]}}